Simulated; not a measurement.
{"film": "amorphous SnO₂", "gas": "NH₃", "bond": "Sn–O", "reaction": "Sn–O + NH₃ → Sn–NH₂ + H–O", "method": "Plane-wave PAW DFT in VASP 6.6.1, at Γ, in fixed periodic cells with one molecule and no spin. The learned potential PET-MAD, with D3(BJ), proposed paths from each bond's roomiest sides, chose the bonds that DFT repeats, and chose the optimiser's steps. r²SCAN+rVV10 converged every minimum and saddle on its own forces at 400 eV, and relaxed down both sides of each saddle. Vibrations, and the energies that an outcome or a doubt quotes, are also at those settings. The other energies are single points at those structures, at 600 eV and with harder PAW datasets for most non-metals, in r²SCAN+rVV10, r²SCAN, rev-vdW-DF2 and PBE0-D3(BJ), of which the last three may prefer other structures. The top and the products were also tried as a triplet and with opposed spins, in r²SCAN+rVV10.", "cells": "The film is modelled by 6 periodic cells, with no surface, which were chosen from 8 for a low energy and a wide gap. First the learned potential PET-MAD-S 1.6 quenched them from the melt at a median of about 60 K/ps, with springs to keep hot anions from pairing. r²SCAN, in an earlier build of our DFT code, then aged each by keeping whichever of over 100 local disturbances lowered it, and r²SCAN+rVV10 relaxed it to zero stress. This record uses 3 of them, with their atoms relaxed again in VASP.", "atoms_in_a_cell": {"O": 70, "Sn": 35}, "check_against_measurements": "These reactions missed our check against the literature, which is thin, and covers only H₂O and H₂ at Si–O, Ge–O, Si–Si and Si–N. With zero-point energies, r²SCAN+rVV10's lowest energies of reaction were 0.5 to 1.6 eV under four measured enthalpies, in silica, a sodium silicate and amorphous silicon, with one sign right. That mean error of 1.1 eV, or 530% of their size, misses both our first mark of 35% and the looser 0.3 eV that replaced it. Looking afterwards, we found each measured value between our lowest and typical ones, so these quickly made cells' most strained bonds are probably weaker than those that such measurements see. Only two of three measured orders were right, as H₂ came out harder to free from silicon than from its nitride. Two barriers met their mark of 25% on average, which says little: H₂'s release from silicon was 36% too high, and SiO₂'s typical barrier for H₂O matched a value that a model only extrapolates from the growth of cracks.", "known_errors": "In 14 such reactions of small molecules, all four functionals put the top too low against CCSD(T), by 0.16 to 0.23 eV on average (12 to 18%). So their agreement doesn't bound the error, and a rate may be 10³ to 10⁴ times too high at 25 °C, though tunnelling would raise the true one. Their energies of reaction were 0.03 to 0.05 eV off (4 to 8%). At 26 bonds in films, none of them a sulphide or selenide, our second DFT code agreed in r²SCAN+rVV10 to about 0.01 eV (1 to 2%). So did a 2×2×2 mesh, but for In₂O₃ and silicon's Si–Si, where it was 0.05 to 0.08 eV higher (3 to 13%). The search can miss the molecule's lowest pose near a bond, which leaves a barrier too low. The rest is by the learned potential. In a cell twice as wide, tops moved by 0.05 eV on average (3%) and products by 0.08 eV (13%), mostly down. The choice of random bonds leaves a typical value unsure by about 0.2 eV (11% of a top, and 27% of an energy of reaction), and a lowest value depends on these cells' few most strained bonds. The search is less sure in a film with a metal. In three of six such cases, twice the effort found a top or products 0.3 to 0.4 eV lower (about half the lowest values' mean size). It moved medians by up to 0.4 eV (45% of their mean size) for H₂O, and by up to 1.9 eV (160%) for HBr in Al₂O₃, so a large molecule's typical values in a dense film mean little.", "definitions": "The molecule H–Y splits across one of the film's bonds M–X, to give M–Y and X–H. Here M is Sn, X is O, and Y is the molecule's N. At a metal, Y usually ends among several cations, of which M is only one and needn't be the nearest, so a film's different bonds can give much the same products. Energies over the free gas include the strain of making room in a cell of fixed volume, which a surface would spare, and which can outweigh the bonds' own energies in a dense film or for a large molecule. The molecule reacts alone, inside the film. A second molecule, a surface, a charge or a radical can lower the barrier greatly. Other reactions, as where H goes to an atom that isn't bonded to M, weren't searched, and may be easier or end lower. These products too may lie lower once they have moved further apart. The top is the path's highest saddle, and the barrier counts from the lowest minimum found before it, which is usually the intact molecule near the bond or bound to M. Its way through the film to that minimum isn't included, and may be the slower step. The potential also proposed other forms of the molecule and of the products near the path's two ends, and the ways between those and the path weren't followed. The energy of reaction is that of the products' lowest form found. Where the film relaxed lower once the gas was taken away, energies count from that. Rates are for one bond, by harmonic transition-state theory, with no tunnelling or back reaction. Only the molecule, M, X and X's own H vibrate, none more softly than 60 cm⁻¹. A prefactor goes with the barrier as given, and so holds the zero-point term. The rate at 1 bar is the rate once there times the chance that a molecule is there, in equilibrium with an ideal gas, and free energies have each gas at 1 bar. The film needn't last at these temperatures.", "search": "The cells have 619 such bonds. The potential searched 24 at random, and 24 more whose tops or products were their cell's lowest in a quicker look at the rest. At the random ones it found a saddle at 17, products that didn't last at 3, other bonds reacting too or instead at 3 and no path at 1. Those counts aren't DFT's.", "summary_eV": {"the lowest top over the free gas": {"r²SCAN+rVV10": 0.03, "r²SCAN": 0.34, "rev-vdW-DF2": 0.61, "PBE0-D3(BJ)": -0.25, "note": "M and X stay bonded."}, "the barrier at the bond with the lowest top": {"r²SCAN+rVV10": 0.47, "r²SCAN": 0.47, "rev-vdW-DF2": 0.5, "PBE0-D3(BJ)": 0.48, "note": "M and X stay bonded."}, "the lowest energy of reaction": {"r²SCAN+rVV10": -0.95, "r²SCAN": -0.6, "rev-vdW-DF2": -0.62, "PBE0-D3(BJ)": -1.02}, "a typical top over the free gas": {"r²SCAN+rVV10": 2.75, "r²SCAN": 3.09, "rev-vdW-DF2": 3.08, "PBE0-D3(BJ)": 2.49, "note": "It's over 3 bonds. M and X stay bonded at 1 of them. A doubt at one of them: With the gas taken from the path's start, the film relaxes to a form 0.14 eV over its first, so energies over the bare film may be too high by as much, and the barrier off by as much."}, "a typical barrier": {"note": "None is given at a metal, where it would mostly measure dragging a bound molecule from another cation to a crowded bond."}, "a typical energy of reaction": {"r²SCAN+rVV10": 1.96, "r²SCAN": 2.3, "rev-vdW-DF2": 2.34, "PBE0-D3(BJ)": 1.72, "note": "It's over 3 bonds. M and X stay bonded at 1 of them. A doubt at one of them: With the gas taken from the path's start, the film relaxes to a form 0.14 eV over its first, so energies over the bare film may be too high by as much, and the barrier off by as much."}}, "methods_agree_on": {"the sign of the lowest energy of reaction": true, "the sign of a typical energy of reaction": true, "the order of the bonds' tops": false, "the order of their energies of reaction": false}, "bonds": [{"cell": 1, "atoms_M_and_X": [73, 66], "chosen_for": "low products", "outcome": "The path has one saddle. With the rest of the film held, the reacting atoms have no unstable vibration at the top, so their softest stands in for it, and any rate is rougher.", "over_the_free_gas_and_the_bare_film_eV": {"top": {"r²SCAN+rVV10": 0.34, "r²SCAN": 0.69, "rev-vdW-DF2": 0.64, "PBE0-D3(BJ)": 0.26}, "products": {"r²SCAN+rVV10": -0.95, "r²SCAN": -0.6, "rev-vdW-DF2": -0.62, "PBE0-D3(BJ)": -1.02}}, "r²SCAN+rVV10": {"zero-point_energies_to_add_eV": {"before the top": 0.14, "top": 0.09, "products": 0.15}, "bare_film": {"M's_neighbours_Å": "O 1.99, O 2.03, O 2.03, O 2.04, O 2.10, O 2.11", "X's_neighbours_Å": "Sn 1.93, Sn 2.04", "angles_at_X_from_M_degrees": [141], "distances_Å": {"M–X": 2.04}, "Bader_charges": {"M": 2.59, "X": -1.24}, "gap_at_Γ_eV": {"r²SCAN+rVV10": 1.26, "PBE0-D3(BJ)": 3.08}}, "before the top": {"distances_Å": {"M–X": 4.09, "M–Y": 2.08, "Y–H": 1.08, "X–H": 1.48}, "Bader_charges": {"M": 2.54, "X": -1.28, "Y": -1.38, "H": 0.54}, "Y's_neighbours_Å": "H 1.02, H 1.03, H 1.08, Sn 2.08", "other_bonds_changed": {"made": {"O–Sn": 3, "O(X)–Sn": 1}, "parted": {"O–Sn": 3}}, "gap_at_Γ_eV": {"r²SCAN+rVV10": 1.18, "PBE0-D3(BJ)": 2.94}}, "top": {"distances_Å": {"M–X": 4.09, "M–Y": 2.03, "Y–H": 1.54, "X–H": 1.01}, "Bader_charges": {"M": 2.52, "X": -1.29, "Y": -1.43, "H": 0.63}, "other_bonds_changed": {"made": {"O–Sn": 2, "O(X)–Sn": 1}, "parted": {"O–Sn": 1}}, "gap_at_Γ_eV": {"r²SCAN+rVV10": 1.02, "PBE0-D3(BJ)": 2.75}}, "products": {"distances_Å": {"M–X": 4.02, "M–Y": 2.16, "Y–H": 2.75, "X–H": 1.01}, "Bader_charges": {"M": 2.54, "X": -1.33, "Y": -1.42, "H": 0.65}, "Y's_neighbours_Å": "H 1.03, H 1.03, Sn 2.15, Sn 2.16", "other_bonds_changed": {"made": {"O(X)–Sn": 1, "Sn–N(Y)": 1}}, "gap_at_Γ_eV": {"r²SCAN+rVV10": 1.15, "PBE0-D3(BJ)": 2.97}}, "atoms_about_M_at_the_top_Å": "Sn(M) 0.00 0.00 0.00; O 1.26 -0.50 1.49; N(Y) -0.17 -1.88 -0.76; O -1.48 0.52 -1.29; O 0.37 1.93 0.56; O 1.44 0.50 -1.39; O -1.67 0.03 1.26; H 0.76 -2.24 -0.99; H -0.67 -1.88 -1.66; H(H) -0.13 -3.09 0.19; O 2.49 -3.01 0.30; O -0.41 -2.73 2.89; O(X) -0.36 -4.05 0.41; O -1.00 -2.57 -3.35; O -2.82 -2.95 1.67; Sn -2.27 -3.81 -0.15; O 1.48 -4.53 -1.45; Sn 1.78 -4.84 0.57; O 0.92 -5.41 2.31; O -2.13 -5.84 0.15; O 0.62 -6.61 -0.03; Sn -0.74 -6.71 1.53", "rates": {"25 °C": {"log10_prefactor_per_s": 13.3, "log10_rate_at_1_bar_per_s": -2.6, "its_range_over_the_methods": [-8.6, -1.3], "free_energy_of_reaction_eV": -0.31}, "400 °C": {"log10_prefactor_per_s": 13.1, "log10_rate_at_1_bar_per_s": 1.0, "its_range_over_the_methods": [-1.6, 1.6], "free_energy_of_reaction_eV": 0.39}, "900 °C": {"log10_prefactor_per_s": 13.1, "log10_rate_at_1_bar_per_s": 2.4, "its_range_over_the_methods": [0.9, 2.8], "free_energy_of_reaction_eV": 1.31}}}}, {"cell": 1, "atoms_M_and_X": [86, 38], "chosen_for": "a low top", "outcome": "The path has one saddle. The barrier counts from another minimum of the molecule's, which lies 0.11 eV under the path's start. That minimum was found close by in another search, which may not be among these runs. The molecule rests on another atom than M, and the barrier includes its move from there, where it may split more easily. M and X stay bonded in the products.", "over_the_free_gas_and_the_bare_film_eV": {"before the top": {"r²SCAN+rVV10": -0.44, "r²SCAN": -0.13, "rev-vdW-DF2": 0.11, "PBE0-D3(BJ)": -0.73}, "top": {"r²SCAN+rVV10": 0.12, "r²SCAN": 0.46, "rev-vdW-DF2": 0.53, "PBE0-D3(BJ)": -0.03}, "products": {"r²SCAN+rVV10": -0.18, "r²SCAN": 0.17, "rev-vdW-DF2": 0.18, "PBE0-D3(BJ)": -0.27}}, "barrier_eV": {"r²SCAN+rVV10": 0.57, "r²SCAN": 0.59, "rev-vdW-DF2": 0.42, "PBE0-D3(BJ)": 0.7}, "r²SCAN+rVV10": {"zero-point_energies_to_add_eV": {"before the top": 0.16, "top": 0.04, "products": 0.14}, "top's_imaginary_wavenumber_with_the_rest_of_the_film_held_per_cm": 247, "bare_film": {"M's_neighbours_Å": "O 1.95, O 1.97, O 2.01, O 2.05, O 2.20", "X's_neighbours_Å": "Sn 2.05, Sn 2.06, Sn 2.07", "angles_at_X_from_M_degrees": [106, 126], "distances_Å": {"M–X": 2.05}, "Bader_charges": {"M": 2.5, "X": -1.26}, "gap_at_Γ_eV": {"r²SCAN+rVV10": 1.26, "PBE0-D3(BJ)": 3.08}}, "before the top": {"distances_Å": {"M–X": 2.05, "M–Y": 3.28, "Y–H": 1.02, "X–H": 1.69}, "Bader_charges": {"M": 2.5, "X": -1.28, "Y": -1.35, "H": 0.48}, "Y's_neighbours_Å": "H 1.02, H 1.03, H 1.04, Sn 2.10", "other_bonds_changed": {"made": {"O–Sn": 1, "Sn–N(Y)": 1}}, "gap_at_Γ_eV": {"r²SCAN+rVV10": 1.41, "PBE0-D3(BJ)": 3.24}}, "top": {"distances_Å": {"M–X": 2.26, "M–Y": 2.5, "Y–H": 1.43, "X–H": 1.08}, "Bader_charges": {"M": 2.49, "X": -1.3, "Y": -1.42, "H": 0.63}, "other_bonds_changed": {"made": {"O–Sn": 1, "Sn–N(Y)": 1}}, "gap_at_Γ_eV": {"r²SCAN+rVV10": 1.33, "PBE0-D3(BJ)": 3.08}}, "products": {"distances_Å": {"M–X": 2.37, "M–Y": 2.17, "Y–H": 2.25, "X–H": 0.98}, "Bader_charges": {"M": 2.49, "X": -1.28, "Y": -1.39, "H": 0.64}, "Y's_neighbours_Å": "H 1.02, H 1.05, Sn 2.16, Sn 2.17", "other_bonds_changed": {"made": {"O–Sn": 1, "Sn–N(Y)": 1}}, "gap_at_Γ_eV": {"r²SCAN+rVV10": 1.25, "PBE0-D3(BJ)": 3.02}}, "atoms_about_M_at_the_top_Å": "Sn(M) 0.00 0.00 0.00; O 1.37 -1.30 0.45; O 0.90 1.72 -0.34; O -1.17 -0.30 1.62; O -1.44 -1.43 -0.68; O(X) -0.54 0.46 -2.14; H(H) -1.29 0.99 -1.58; H -2.12 1.14 0.57; N(Y) -2.04 1.38 -0.43; H -1.76 2.36 -0.36; O 0.50 -2.25 -2.35; Sn -1.40 -1.37 -2.79; O 2.23 -0.11 -3.03; Sn 0.71 1.08 -3.70; O -2.47 2.18 2.25; O -4.12 -0.53 -0.40; O -0.36 -0.52 -4.41; Sn -4.10 1.50 -0.91; O -3.41 3.39 -1.14", "rates": {"25 °C": {"log10_prefactor_per_s": 14.6, "log10_rate_once_there_per_s": 5.1, "log10_rate_at_1_bar_per_s": 2.0, "its_range_over_the_methods": [-4.8, 2.8], "free_energy_of_reaction_eV": 0.42}, "400 °C": {"log10_prefactor_per_s": 13.7, "log10_rate_once_there_per_s": 9.5, "log10_rate_at_1_bar_per_s": 3.2, "its_range_over_the_methods": [0.2, 4.3], "free_energy_of_reaction_eV": 1.08}, "900 °C": {"log10_prefactor_per_s": 13.5, "log10_rate_once_there_per_s": 11.0, "log10_rate_at_1_bar_per_s": 3.8, "its_range_over_the_methods": [2.0, 4.4], "free_energy_of_reaction_eV": 1.92}}}}, {"cell": 1, "atoms_M_and_X": [96, 58], "chosen_for": "a low top", "outcome": "The path has one saddle. The barrier counts from another minimum of the molecule's, which lies 0.02 eV under the path's start. The molecule rests on another atom than M, and the barrier includes its move from there, where it may split more easily. The products' lowest form is 0.12 eV under the path's own end. M and X stay bonded in the products.", "over_the_free_gas_and_the_bare_film_eV": {"before the top": {"r²SCAN+rVV10": -0.44, "r²SCAN": -0.13, "rev-vdW-DF2": 0.11, "PBE0-D3(BJ)": -0.73}, "top": {"r²SCAN+rVV10": 0.03, "r²SCAN": 0.34, "rev-vdW-DF2": 0.61, "PBE0-D3(BJ)": -0.25}, "products": {"r²SCAN+rVV10": -0.41, "r²SCAN": -0.06, "rev-vdW-DF2": -0.05, "PBE0-D3(BJ)": -0.49}}, "barrier_eV": {"r²SCAN+rVV10": 0.47, "r²SCAN": 0.47, "rev-vdW-DF2": 0.5, "PBE0-D3(BJ)": 0.48}, "r²SCAN+rVV10": {"zero-point_energies_to_add_eV": {"before the top": 0.15, "top": 0.04, "products": 0.15}, "top's_imaginary_wavenumber_with_the_rest_of_the_film_held_per_cm": 463, "bare_film": {"M's_neighbours_Å": "O 2.01, O 2.07, O 2.08, O 2.10, O 2.11, O 2.12", "X's_neighbours_Å": "Sn 2.01, Sn 2.06, Sn 2.43", "angles_at_X_from_M_degrees": [132, 138], "distances_Å": {"M–X": 2.01}, "Bader_charges": {"M": 2.56, "X": -1.26}, "gap_at_Γ_eV": {"r²SCAN+rVV10": 1.26, "PBE0-D3(BJ)": 3.08}}, "before the top": {"distances_Å": {"M–X": 1.98, "M–Y": 3.49, "Y–H": 1.02, "X–H": 2.73}, "Bader_charges": {"M": 2.56, "X": -1.25, "Y": -1.35, "H": 0.48}, "Y's_neighbours_Å": "H 1.02, H 1.03, H 1.04, Sn 2.10", "other_bonds_changed": {"made": {"O–Sn": 1, "Sn–N(Y)": 1}}, "gap_at_Γ_eV": {"r²SCAN+rVV10": 1.41, "PBE0-D3(BJ)": 3.24}}, "top": {"distances_Å": {"M–X": 2.02, "M–Y": 2.91, "Y–H": 1.42, "X–H": 1.11}, "Bader_charges": {"M": 2.59, "X": -1.28, "Y": -1.39, "H": 0.61}, "other_bonds_changed": {"made": {"O–Sn": 2, "Sn–N(Y)": 1}}, "gap_at_Γ_eV": {"r²SCAN+rVV10": 1.36, "PBE0-D3(BJ)": 3.06}}, "products": {"distances_Å": {"M–X": 2.12, "M–Y": 2.29, "Y–H": 3.39, "X–H": 0.99}, "Bader_charges": {"M": 2.58, "X": -1.29, "Y": -1.37, "H": 0.65}, "Y's_neighbours_Å": "H 1.03, H 1.04, Sn 2.10, Sn 2.29", "other_bonds_changed": {"made": {"O–Sn": 2, "Sn–N(Y)": 1}}, "gap_at_Γ_eV": {"r²SCAN+rVV10": 1.3, "PBE0-D3(BJ)": 3.1}}, "atoms_about_M_at_the_top_Å": "Sn(M) 0.00 0.00 0.00; O(X) -1.88 0.43 -0.62; O 1.17 1.55 0.66; O -0.25 0.03 2.04; O -0.52 -1.98 -0.04; O 1.77 -0.99 0.34; O 0.77 0.91 -1.72; H(H) -1.78 1.38 -0.08; N(Y) -1.30 2.53 0.62; H -0.44 2.71 1.13; H -1.35 3.28 -0.09; O -2.54 -1.73 -2.34; O -2.99 0.92 2.26; Sn -3.71 -0.37 -1.19; O -3.83 2.04 -0.24; Sn -2.99 2.89 1.70; O -2.05 4.03 -1.43; O -2.16 4.73 2.03", "rates": {"25 °C": {"log10_prefactor_per_s": 14.4, "log10_rate_once_there_per_s": 6.5, "log10_rate_at_1_bar_per_s": 3.6, "its_range_over_the_methods": [-6.2, 6.4], "free_energy_of_reaction_eV": 0.21}, "400 °C": {"log10_prefactor_per_s": 13.5, "log10_rate_once_there_per_s": 10.0, "log10_rate_at_1_bar_per_s": 3.8, "its_range_over_the_methods": [-0.6, 5.9], "free_energy_of_reaction_eV": 0.89}, "900 °C": {"log10_prefactor_per_s": 13.2, "log10_rate_once_there_per_s": 11.2, "log10_rate_at_1_bar_per_s": 4.0, "its_range_over_the_methods": [1.5, 5.2], "free_energy_of_reaction_eV": 1.77}}}}, {"cell": 2, "atoms_M_and_X": [72, 5], "chosen_for": "being typical", "outcome": "The path has one saddle. The molecule rests on another atom than M, and the barrier includes its move from there, where it may split more easily.", "over_the_free_gas_and_the_bare_film_eV": {"before the top": {"r²SCAN+rVV10": 1.71, "r²SCAN": 2.08, "rev-vdW-DF2": 1.81, "PBE0-D3(BJ)": 1.62}, "top": {"r²SCAN+rVV10": 2.61, "r²SCAN": 2.96, "rev-vdW-DF2": 2.89, "PBE0-D3(BJ)": 2.37}, "products": {"r²SCAN+rVV10": 2.03, "r²SCAN": 2.38, "rev-vdW-DF2": 2.45, "PBE0-D3(BJ)": 1.75}}, "barrier_eV": {"r²SCAN+rVV10": 0.9, "r²SCAN": 0.88, "rev-vdW-DF2": 1.08, "PBE0-D3(BJ)": 0.75}, "r²SCAN+rVV10": {"zero-point_energies_to_add_eV": {"before the top": 0.18, "top": 0.07, "products": 0.18}, "top's_imaginary_wavenumber_with_the_rest_of_the_film_held_per_cm": 55, "bare_film": {"M's_neighbours_Å": "O 1.98, O 2.03, O 2.06, O 2.06, O 2.12, O 2.13", "X's_neighbours_Å": "Sn 2.12, Sn 2.15, Sn 2.25, Sn 2.26", "angles_at_X_from_M_degrees": [95, 100, 117], "distances_Å": {"M–X": 2.12}, "Bader_charges": {"M": 2.58, "X": -1.32}, "gap_at_Γ_eV": {"r²SCAN+rVV10": 1.05, "PBE0-D3(BJ)": 2.87}}, "before the top": {"distances_Å": {"M–X": 2.06, "M–Y": 3.12, "Y–H": 1.05, "X–H": 2.57}, "Bader_charges": {"M": 2.54, "X": -1.26, "Y": -1.32, "H": 0.5}, "Y's_neighbours_Å": "H 1.02, H 1.03, H 1.05, Sn 2.09", "other_bonds_changed": {"made": {"O–Sn(M)": 2, "O–Sn": 8, "Sn–N(Y)": 1}, "parted": {"O–Sn": 6, "O(X)–Sn": 1, "O–Sn(M)": 1}}, "gap_at_Γ_eV": {"r²SCAN+rVV10": 1.08, "PBE0-D3(BJ)": 2.88}}, "top": {"distances_Å": {"M–X": 2.71, "M–Y": 2.65, "Y–H": 1.22, "X–H": 1.18}, "Bader_charges": {"M": 2.54, "X": -1.28, "Y": -1.39, "H": 0.58}, "other_bonds_changed": {"made": {"O–Sn(M)": 1, "O–Sn": 5, "Sn–N(Y)": 1}, "parted": {"O(X)–Sn": 1, "O–Sn": 5, "O–Sn(M)": 1}}, "gap_at_Γ_eV": {"r²SCAN+rVV10": 1.17, "PBE0-D3(BJ)": 2.96}}, "products": {"distances_Å": {"M–X": 2.87, "M–Y": 2.14, "Y–H": 1.83, "X–H": 0.97}, "Bader_charges": {"M": 2.53, "X": -1.31, "Y": -1.35, "H": 0.64}, "Y's_neighbours_Å": "H 1.02, H 1.02, Sn 2.10, Sn 2.14", "other_bonds_changed": {"made": {"O–Sn": 4, "Sn–N(Y)": 1}, "parted": {"O(X)–Sn": 1, "O–Sn": 5}}, "gap_at_Γ_eV": {"r²SCAN+rVV10": 1.06, "PBE0-D3(BJ)": 2.85}}, "atoms_about_M_at_the_top_Å": "Sn(M) 0.00 0.00 0.00; O 0.43 -1.28 -1.43; O -0.08 0.03 1.98; O 1.09 1.58 -0.73; O -1.92 -0.89 -0.05; O 2.24 -0.20 0.57; H(H) -1.41 1.88 0.36; O 0.98 -2.12 0.90; H -2.15 0.72 -1.13; N(Y) -1.97 1.63 -0.70; O(X) -0.68 2.36 1.14; O -0.55 0.75 -2.63; H -1.54 2.23 -1.39; Sn 0.77 3.41 0.17; O -3.74 1.34 1.46; Sn -0.96 3.09 3.03; Sn -3.80 2.48 -0.18; O 0.59 4.12 2.15; O -4.71 0.81 -1.11; O -3.14 2.47 -2.86; O -2.78 4.20 -0.64; O -2.56 4.05 2.21", "rates": {"25 °C": {"log10_prefactor_per_s": 14.4, "log10_rate_once_there_per_s": -0.8, "log10_rate_at_1_bar_per_s": -40.7, "its_range_over_the_methods": [-46.6, -36.6], "free_energy_of_reaction_eV": 2.69}, "400 °C": {"log10_prefactor_per_s": 13.5, "log10_rate_once_there_per_s": 6.8, "log10_rate_at_1_bar_per_s": -16.0, "its_range_over_the_methods": [-18.6, -14.2], "free_energy_of_reaction_eV": 3.35}, "900 °C": {"log10_prefactor_per_s": 13.3, "log10_rate_once_there_per_s": 9.4, "log10_rate_at_1_bar_per_s": -7.4, "its_range_over_the_methods": [-8.9, -6.4], "free_energy_of_reaction_eV": 4.21}}}}, {"cell": 2, "atoms_M_and_X": [80, 7], "chosen_for": "being typical", "outcome": "The path has one saddle. The barrier counts from another minimum of the molecule's, which lies 0.44 eV under the path's start. The molecule rests on another atom than M, and the barrier includes its move from there, where it may split more easily. M and X stay bonded in the products.", "over_the_free_gas_and_the_bare_film_eV": {"before the top": {"r²SCAN+rVV10": 1.67, "r²SCAN": 2.0, "rev-vdW-DF2": 2.03, "PBE0-D3(BJ)": 1.4}, "top": {"r²SCAN+rVV10": 2.97, "r²SCAN": 3.3, "rev-vdW-DF2": 3.53, "PBE0-D3(BJ)": 2.51}, "products": {"r²SCAN+rVV10": 1.87, "r²SCAN": 2.19, "rev-vdW-DF2": 2.45, "PBE0-D3(BJ)": 1.45}}, "barrier_eV": {"r²SCAN+rVV10": 1.3, "r²SCAN": 1.29, "rev-vdW-DF2": 1.5, "PBE0-D3(BJ)": 1.11}, "r²SCAN+rVV10": {"zero-point_energies_to_add_eV": {"before the top": 0.13, "top": 0.06, "products": 0.13}, "top's_imaginary_wavenumber_with_the_rest_of_the_film_held_per_cm": 259, "bare_film": {"M's_neighbours_Å": "O 2.00, O 2.01, O 2.02, O 2.07, O 2.08", "X's_neighbours_Å": "Sn 2.04, Sn 2.07, Sn 2.16", "angles_at_X_from_M_degrees": [113, 128], "distances_Å": {"M–X": 2.07}, "Bader_charges": {"M": 2.54, "X": -1.28}, "gap_at_Γ_eV": {"r²SCAN+rVV10": 1.05, "PBE0-D3(BJ)": 2.87}}, "before the top": {"distances_Å": {"M–X": 2.04, "M–Y": 3.47, "Y–H": 1.03, "X–H": 2.91}, "Bader_charges": {"M": 2.55, "X": -1.24, "Y": -1.45, "H": 0.52}, "Y's_neighbours_Å": "H 1.03, H 1.03, H 1.07, Sn 2.03", "other_bonds_changed": {"made": {"O–Sn": 4, "Sn–N(Y)": 1}, "parted": {"O(X)–Sn": 1, "O–Sn": 7}}, "gap_at_Γ_eV": {"r²SCAN+rVV10": 1.19, "PBE0-D3(BJ)": 2.98}}, "top": {"distances_Å": {"M–X": 2.03, "M–Y": 2.77, "Y–H": 1.56, "X–H": 1.04}, "Bader_charges": {"M": 2.58, "X": -1.33, "Y": -1.35, "H": 0.65}, "other_bonds_changed": {"made": {"O–Sn": 4, "Sn–N(Y)": 1}, "parted": {"O–Sn": 10, "O(X)–Sn": 1}}, "gap_at_Γ_eV": {"r²SCAN+rVV10": 0.95, "PBE0-D3(BJ)": 2.67}}, "products": {"distances_Å": {"M–X": 2.0, "M–Y": 2.25, "Y–H": 2.4, "X–H": 1.02}, "Bader_charges": {"M": 2.59, "X": -1.34, "Y": -1.39, "H": 0.67}, "Y's_neighbours_Å": "H 1.03, H 1.03, Sn 2.15, Sn 2.25", "other_bonds_changed": {"made": {"O–Sn": 8, "Sn–N(Y)": 1}, "parted": {"O–Sn": 12, "O(X)–Sn": 1}}, "gap_at_Γ_eV": {"r²SCAN+rVV10": 1.08, "PBE0-D3(BJ)": 2.89}}, "atoms_about_M_at_the_top_Å": "Sn(M) 0.00 0.00 0.00; O -0.30 -1.42 -1.37; O -1.86 0.72 0.30; O(X) 0.82 1.55 1.02; O -0.49 -1.16 1.63; O 1.88 -0.22 -0.90; O -0.11 1.75 -1.36; H(H) 1.43 0.89 1.54; N(Y) 2.10 -0.51 1.74; H 1.92 -1.49 1.51; H 2.87 -0.33 1.10; Sn 0.86 3.16 -0.20; O -1.10 1.35 2.99; O -0.74 3.81 1.04; O 2.08 1.72 3.22; O 4.01 1.29 0.87; Sn 2.96 -0.25 3.58; O 1.90 4.17 1.38; Sn 3.34 2.85 2.14; O 1.82 -2.06 4.16; O 4.29 -1.65 2.99", "rates": {"25 °C": {"log10_prefactor_per_s": 14.0, "log10_rate_once_there_per_s": -8.0, "log10_rate_at_1_bar_per_s": -46.5, "its_range_over_the_methods": [-55.9, -38.7], "free_energy_of_reaction_eV": 2.47}, "400 °C": {"log10_prefactor_per_s": 13.6, "log10_rate_once_there_per_s": 3.9, "log10_rate_at_1_bar_per_s": -18.3, "its_range_over_the_methods": [-22.5, -14.8], "free_energy_of_reaction_eV": 3.15}, "900 °C": {"log10_prefactor_per_s": 13.6, "log10_rate_once_there_per_s": 8.0, "log10_rate_at_1_bar_per_s": -8.5, "its_range_over_the_methods": [-10.9, -6.5], "free_energy_of_reaction_eV": 4.02}}}, "doubts": ["Some of these results are doubtful; see the notes after them."], "notes_on_the_results": {"doubts": ["With the gas taken from the path's start, the film relaxes to a form 0.14 eV over its first, so energies over the bare film may be too high by as much, and the barrier off by as much."]}}, {"cell": 3, "atoms_M_and_X": [101, 35], "chosen_for": "being typical", "outcome": "The path has one saddle.", "over_the_free_gas_and_the_bare_film_eV": {"before the top": {"r²SCAN+rVV10": 1.91, "r²SCAN": 2.26, "rev-vdW-DF2": 2.14, "PBE0-D3(BJ)": 1.81}, "top": {"r²SCAN+rVV10": 2.66, "r²SCAN": 3.01, "rev-vdW-DF2": 2.84, "PBE0-D3(BJ)": 2.59}, "products": {"r²SCAN+rVV10": 1.97, "r²SCAN": 2.34, "rev-vdW-DF2": 2.12, "PBE0-D3(BJ)": 1.95}}, "barrier_eV": {"r²SCAN+rVV10": 0.74, "r²SCAN": 0.75, "rev-vdW-DF2": 0.7, "PBE0-D3(BJ)": 0.78}, "r²SCAN+rVV10": {"zero-point_energies_to_add_eV": {"before the top": 0.18, "top": 0.03, "products": 0.14}, "top's_imaginary_wavenumber_with_the_rest_of_the_film_held_per_cm": 451, "bare_film": {"M's_neighbours_Å": "O 1.97, O 1.98, O 2.03, O 2.06, O 2.07", "X's_neighbours_Å": "Sn 2.06, Sn 2.07, Sn 2.11", "angles_at_X_from_M_degrees": [119, 131], "distances_Å": {"M–X": 2.06}, "Bader_charges": {"M": 2.54, "X": -1.3}, "gap_at_Γ_eV": {"r²SCAN+rVV10": 1.21, "PBE0-D3(BJ)": 3.02}}, "before the top": {"distances_Å": {"M–X": 2.11, "M–Y": 2.18, "Y–H": 1.02, "X–H": 2.26}, "Bader_charges": {"M": 2.55, "X": -1.3, "Y": -1.41, "H": 0.46}, "Y's_neighbours_Å": "H 1.02, H 1.02, H 1.06, Sn 2.18", "other_bonds_changed": {"parted": {"O–Sn": 1}}, "gap_at_Γ_eV": {"r²SCAN+rVV10": 1.24, "PBE0-D3(BJ)": 3.05}}, "top": {"distances_Å": {"M–X": 2.94, "M–Y": 2.15, "Y–H": 1.32, "X–H": 1.12}, "Bader_charges": {"M": 2.51, "X": -1.3, "Y": -1.48, "H": 0.6}, "other_bonds_changed": {"parted": {"O–Sn": 1}}, "gap_at_Γ_eV": {"r²SCAN+rVV10": 0.77, "PBE0-D3(BJ)": 2.46}}, "products": {"distances_Å": {"M–X": 3.01, "M–Y": 2.27, "Y–H": 2.23, "X–H": 1.03}, "Bader_charges": {"M": 2.52, "X": -1.33, "Y": -1.33, "H": 0.64}, "Y's_neighbours_Å": "H 1.01, H 1.02, Sn 2.11, Sn 2.27", "other_bonds_changed": {"made": {"O–Sn": 1, "Sn–N(Y)": 1}, "parted": {"O–Sn": 2}}, "gap_at_Γ_eV": {"r²SCAN+rVV10": 1.09, "PBE0-D3(BJ)": 2.87}}, "atoms_about_M_at_the_top_Å": "Sn(M) 0.00 0.00 0.00; O -0.99 1.53 0.88; O 1.79 0.95 0.37; O 0.98 -1.81 0.05; O -1.29 -1.07 -1.30; N(Y) -1.51 -0.95 1.19; O 0.67 0.38 -2.06; H(H) -1.12 -0.29 2.27; H -1.17 -1.86 1.59; H -2.37 -1.24 0.72; O(X) -0.24 -0.11 2.93; Sn -3.09 1.02 1.03; O 2.03 -1.61 2.82; O -0.70 -3.13 2.31; O -4.04 -0.63 0.30; Sn 0.18 -2.03 3.67; O -3.52 0.09 2.85; Sn 0.10 1.23 4.37; O 2.09 1.41 4.03; O 0.91 -0.75 5.08; O -1.55 -1.80 4.75; O -1.88 0.98 5.00", "rates": {"25 °C": {"log10_prefactor_per_s": 15.4, "log10_rate_once_there_per_s": 2.8, "log10_rate_at_1_bar_per_s": -40.7, "its_range_over_the_methods": [-46.6, -39.6], "free_energy_of_reaction_eV": 2.59}, "400 °C": {"log10_prefactor_per_s": 14.1, "log10_rate_once_there_per_s": 8.6, "log10_rate_at_1_bar_per_s": -15.9, "its_range_over_the_methods": [-18.5, -15.4], "free_energy_of_reaction_eV": 3.27}, "900 °C": {"log10_prefactor_per_s": 13.8, "log10_rate_once_there_per_s": 10.6, "log10_rate_at_1_bar_per_s": -7.3, "its_range_over_the_methods": [-8.8, -7.0], "free_energy_of_reaction_eV": 4.14}}}}], "run_times": ["r²SCAN+rVV10 relaxation of the film alone, in VASP, 3 runs (105 atoms): 371 to 529 s each on 16 vCPUs (AMD EPYC).", "a search for the reaction's paths with the learned potential PET-MAD and D3(BJ), 3 runs (109 atoms): 4,422 to 7,751 s each on 8 vCPUs (AMD EPYC).", "r²SCAN+rVV10 search for the saddle and its two sides, in VASP, with the learned potential PET-MAD choosing the steps, 6 runs (109 atoms): 2,459 to 6,601 s each on 16 vCPUs (AMD EPYC, Intel Xeon).", "r²SCAN+rVV10 relaxation of the products, in VASP, with the learned potential PET-MAD choosing the steps, 6 runs (109 atoms): 532 to 795 s each on 16 vCPUs (AMD EPYC, Intel Xeon).", "single points in r²SCAN+rVV10, then rev-vdW-DF2, then r²SCAN, then PBE0-D3(BJ), in VASP, 21 runs (4 to 109 atoms): 165 to 16,428 s each on 16 vCPUs (AMD EPYC, Intel Xeon).", "r²SCAN+rVV10 vibrations of the reacting atoms, by finite differences, in VASP, 24 runs (105 to 109 atoms): 1,298 to 5,288 s each on 16 vCPUs (AMD EPYC, Intel Xeon).", "r²SCAN+rVV10 single points with no spin, opposed spins and as a triplet, in VASP, 12 runs (109 atoms): 1,482 to 3,011 s each on 16 vCPUs (AMD EPYC, Intel Xeon).", "r²SCAN+rVV10 relaxation of the film once the gas is taken out, in VASP, with the learned potential PET-MAD choosing the steps, 6 runs (105 atoms): 589 to 2,077 s each on 16 vCPUs (AMD EPYC).", "r²SCAN+rVV10 relaxation and vibrations of the free gas, in VASP (4 atoms): 650 s on 16 vCPUs (Intel Xeon)."]}